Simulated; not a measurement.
{"formula": "Ta6NbW3", "space_group": "P2_1/m", "property": "Bader charges", "method": {"name": "r²SCAN, with Bader's analysis of the density", "program": "our DFT code", "known_error": "In our tests on over 100 crystals, our DFT code's and VASP's mean charges of an element differed by 0.01 e in the median, and by about 0.3 e at most, in perchlorates, where our DFT code's match a calculation with all the electrons."}, "notes": ["Sites are numbered by element in the order of the structure's list, and are given only where an element's atoms differ by 0.05 e or more.", "A Bader charge is not an oxidation state: in a salt it's usually smaller, and in an alloy it also counts how the atoms share the space.", "Our own script averages the atoms' charges, and gives any maximum of the density on a bond between two like atoms of a non-metal or metalloid to those atoms.", "Electrons between the atoms, as in an electride, count as an atom's unless the density has a maximum there.", "The values leave out spin–orbit coupling."], "structure": {"cell": {"a": 8.001, "b": 4.596, "c": 9.751, "beta": 105.34}, "sites": [["Ta", "2e", 0.0483, 0.25, 0.4018], ["Ta", "2e", 0.2419, 0.25, 0.9944], ["Ta", "2e", 0.3524, 0.25, 0.2971], ["Ta", "2e", 0.4443, 0.25, 0.5979], ["Ta", "2e", 0.6611, 0.25, 0.2047], ["Ta", "2e", 0.855, 0.25, 0.7999], ["Nb", "2e", 0.5506, 0.25, 0.8992], ["W", "2e", 0.1481, 0.25, 0.6977], ["W", "2e", 0.7475, 0.25, 0.5023], ["W", "2e", 0.9527, 0.25, 0.1017]], "relaxed_in": "r²SCAN", "starting_structure": "a calculated one from the Alexandria database"}, "values": {"mean_charges_e": {"Ta": 0.37, "Nb": 0.18, "W": -0.79}, "charges_of_unlike_sites_e": {"Ta1": 0.64, "Ta2": 0.32, "Ta3": 0.08, "Ta4": 0.36, "Ta5": 0.34, "Ta6": 0.45, "W1": -0.76, "W2": -0.84, "W3": -0.78}, "mean_basin_volumes_Å3": {"Ta": 16.3, "Nb": 16.8, "W": 19.5}}, "ground_state": {"method": "r²SCAN", "program": "our DFT code", "energy_above_hull_meV_per_atom": 16, "magnetic_order": "none"}, "run_times": {"this_property": ["Our DFT code, r²SCAN single point with Bader charges (20 atoms, 270 k-points): 52 s on 16 vCPUs (AMD EPYC)."]}}